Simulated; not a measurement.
{"property": "core-level binding energies and their shifts (XPS)", "surface": "bare Ir(111)", "species": "CoCp2 (bis(cyclopentadienyl)cobalt), adsorbed whole. Its Co is bonded to 3 Ir of the surface; 5 of its C are each bonded to 1 Ir of the surface. Within the adsorbate 4 Co–C bonds opened.", "structure_from": "r²SCAN+rVV10 in our DFT code relaxed it, after a search with a learned potential. It's the lowest structure found in which the adsorbate stays whole, and its reactions, which may lead lower, weren't searched for. In that functional it lies at -2.84 eV from the clean slab and the free adsorbate.", "series": ["Core levels after adsorption of compounds of Co on bare Ir(111), changing the ligands", "Core levels after adsorption of the compounds MCp2 on bare Ir(111), changing the central atom M", "Core levels after adsorption of CoCp2 on the close-packed faces of bare metals, changing the metal"], "slab": "The slab was cut from the bulk crystal, with 4 atomic layers. The lowest 2 are held at the bulk's places. Here its cell has 64 Ir, Co, 10 C and 10 H in all, on 1.02 nm², which makes 0.98 of the added species per nm².", "definition": "A binding energy is the energy that takes one electron out of that atom's core shell, with the other electrons relaxed and the nuclei held, as in the main line of an X-ray photoelectron spectrum (XPS). It counts from the Fermi level. For a shift from a gas, the clean face's work function is added. A shift is this line less the other, so that a positive one is a higher binding energy. Its initial-state part is the change in the depth of the shell's Kohn–Sham level without a hole, and its final-state part is the rest, which is negative where the hole is better screened. Satellites, multiplets and vibrations are left out.", "method": "Plane-wave PAW DFT in VASP 6.6.1, in r²SCAN, RPBE and PBEsol, all on that one structure, with a cutoff of 450 eV, real-space projectors, Gaussian smearing of 0.15 eV, a shifted 3×3 mesh, and the Coulomb kernel cut off across the vacuum. The PAW files are Ir, Co, C and H. Each energy is the difference of two self-consistent total energies, with and without the hole (ΔSCF). The hole is spherical and has no spin, and the rest of the core is frozen. The runs are spin-polarised, with a free moment. The electron goes to the Fermi level. Our own classical correction, for a charge and its mirror image with the calculated dipole, takes out the repulsion of the hole's periodic images. Where a run lost the species' moment, it was started again with a moment held at first and then freed, and the lower state is used, unless that start failed or strongly magnetised the slab. Charges are Bader's, from critic2, and count the hole's own. They're only a rough guide to a shift, since a hole makes its atom's basin swell, and the border between two atoms of one element moves easily. So a species' gain of Bader electrons overstates what the hole draws from the slab, most of all where its atom is bonded to the surface. A bond here is a distance within about 0.4 Å of the sum of two covalent radii.", "scale": "The calculation gives only differences, so each functional is made to match one measured line of each element, which no shift depends on: Co 2p3/2 at 778.06 eV from the Fermi level in CoTe₂ (as given by Shelke et al., 2025); C 1s at 290.84 eV in CH4 gas (as given by Wang and Chong, 2025); Ir 4f7/2 at 60.8 eV from the Fermi level in iridium (as given by the X-Ray Data Booklet).", "known_errors": "Our lab check was on faces of metals, clean and with atoms or small molecules. r²SCAN missed 19 measured shifts of the substrate's own top atoms by 0.07 eV on average, or 20% of their mean size (RPBE by 0.06 eV and PBEsol by 0.06 eV), and by 0.1 at most, and had the right sign in 15 of the 15 of 0.2 eV or more. It missed 34 binding energies by 0.20 eV on average, or 0.05% (RPBE by 0.26 eV and PBEsol by 0.27 eV), and by 0.7 at most. In a change of those from one species or surface to another it missed by 0.29 eV, or 23% of the changes' mean size. That met our own marks. It had no case like this one, with such a species on this sort of substrate, so these values' errors may be larger. A transition metal's own line in a compound is less sure: r²SCAN missed 6 measured shifts of Ti, Cr, Fe and Co between gases by 0.45 eV on average, or 18% (HSE06 by 0.30 eV). The scale of Co is set in a metallic crystal, and carries over to other materials less well. On such scales r²SCAN's binding energies of gases were off from measurements by -0.1 to +0.1 eV for Sn, -1.2 to -0.3 eV for Ti, -1.1 to -0.3 eV for Cr, +0.3 to +0.4 eV for Fe and +0.2 to +0.9 eV for Co (at most 0.3%), and no other element was tested. A distance between such a line and another element's has that error too, and shifts between like compounds should be surer. On the molecules by which we chose the PAW files, r²SCAN's shifts differed on average from those of all-electron PySCF, whose whole core relaxes, by 0.04 eV for Co (5%; 2 molecules; 0.17 eV in the final-state part alone) and 0.05 eV for C (1%; 10 molecules; 0.03 eV in the final-state part alone). No all-electron calculation has tested the frozen core of Ir. In tests on Al, Cu or Ru, a line moved by 0.02 eV on average and 0.07 at most with the holes twice as far apart, at the same coverage (6 holes, in PBEsol); by 0.01 eV on average and 0.02 at most with a finer k-mesh (6 holes, in PBEsol); by 0.04 eV on average and 0.14 at most with a cutoff of 600 eV and exact projectors (6 holes, in r²SCAN). At the top of a tall species the holes' distance moved one by 0.11 eV. No thicker slab of a metal was tested. No shift of a surface species from a free molecule was checked against measurements, and such a one also has the error of the face's vacuum level. The lines are for this coverage, and include the field of the species in the other cells. In three PBEsol tests outside metals, a quarter of the coverage moved a line by 0.14 to 0.37 eV, or 14 to 27% of the species' change to the vacuum level. A line also depends on its structure: bonds 0.02 Å shorter moved one molecule's Hf 4f by 0.22 eV.", "doubts_on_the_structure": ["It counts as whole, but has 4 Co–C bonds stretched by over 18%, and so has gone part of the way to a reaction."], "substrate": {"about": "Its own lines are of a hole in a supercell of 64 atoms of the bulk crystal, at the slab's calculated lattice. The scales' crystals have lattices of their own, so even a pure metal's line can differ a little from the one that sets its scale.", "binding_energy_eV": {"Ir 4f7/2": {"r²SCAN": 60.81, "RPBE": 60.81, "PBEsol": 60.81}}, "clean_face's_work_function_eV": {"r²SCAN": 5.56, "RPBE": 5.35, "PBEsol": 5.64}, "work_function_with_the_species_in_r²SCAN_eV": 3.98}, "lines": [{"line": "Co 2p3/2", "atom": "Co1", "which_is": "Co in CoCp2, bonded to 6 C, and to 3 Ir of the surface", "atoms_like_it_with_itself": 1, "bond_lengths_ang": {"C": [2.02, 2.08, 2.1, 2.15, 2.16, 2.22], "surface Ir": [2.39, 2.65, 2.89]}, "height_over_the_clean_face's_outermost_heavy_atom_ang": 2.1, "binding_energy_eV": {"r²SCAN": 778.26, "RPBE": 778.27, "PBEsol": 778.3}, "shifts": [{"from": "free CoCp(CO)2's Co bonded to 7 C", "eV": {"r²SCAN": -2.65, "RPBE": -2.71, "PBEsol": -2.48}, "initial-state_part_in_r²SCAN_eV": 0.64, "final-state_part_in_r²SCAN_eV": -3.29}], "in_r²SCAN": {"bader_charge_without_and_with_the_hole_e": [0.58, 0.42], "species'_gain_of_bader_electrons_with_the_hole": 1.08, "correction_for_the_hole's_images_already_included_eV": 0.0}}, {"line": "C 1s", "atom": "C2", "which_is": "C in CoCp2, bonded to H and 2 C, and to Ir of the surface", "atoms_like_it_with_itself": 4, "bond_lengths_ang": {"H": [1.09], "C": [1.48, 1.52], "surface Ir": [2.14]}, "height_over_the_clean_face's_outermost_heavy_atom_ang": 2.1, "binding_energy_eV": {"r²SCAN": 283.62, "RPBE": 283.71, "PBEsol": 283.82}, "shifts": [{"from": "free CH4's C bonded to 4 H", "eV": {"r²SCAN": -1.66, "RPBE": -1.77, "PBEsol": -1.38}, "initial-state_part_in_r²SCAN_eV": 2.57, "final-state_part_in_r²SCAN_eV": -4.23}], "in_r²SCAN": {"bader_charge_without_and_with_the_hole_e": [-0.07, -1.04], "species'_gain_of_bader_electrons_with_the_hole": 0.95, "range_of_the_like_atoms'_initial-state_shifts_from_this_one_eV": [-0.28, 0.38], "correction_for_the_hole's_images_already_included_eV": 0.0}}, {"line": "C 1s", "atom": "C3", "which_is": "C in CoCp2, bonded to H, 2 C and Co, and to Ir of the surface", "atoms_like_it_with_itself": 1, "bond_lengths_ang": {"H": [1.09], "C": [1.44, 1.45], "Co": [2.22], "surface Ir": [2.48]}, "height_over_the_clean_face's_outermost_heavy_atom_ang": 2.5, "binding_energy_eV": {"r²SCAN": 284.11, "RPBE": 284.13, "PBEsol": 284.21}, "shifts": [{"from": "free CH4's C bonded to 4 H", "eV": {"r²SCAN": -1.17, "RPBE": -1.36, "PBEsol": -0.98}, "initial-state_part_in_r²SCAN_eV": 2.98, "final-state_part_in_r²SCAN_eV": -4.15}], "in_r²SCAN": {"bader_charge_without_and_with_the_hole_e": [-0.18, -1.24], "species'_gain_of_bader_electrons_with_the_hole": 0.81, "correction_for_the_hole's_images_already_included_eV": -0.01}}, {"line": "C 1s", "atom": "C4", "which_is": "C in CoCp2, bonded to H, 2 C and Co", "atoms_like_it_with_itself": 1, "bond_lengths_ang": {"H": [1.1], "C": [1.5, 1.51], "Co": [2.02]}, "height_over_the_clean_face's_outermost_heavy_atom_ang": 2.6, "binding_energy_eV": {"r²SCAN": 283.31, "RPBE": 283.43, "PBEsol": 283.56}, "shifts": [{"from": "free CH4's C bonded to 4 H", "eV": {"r²SCAN": -1.97, "RPBE": -2.06, "PBEsol": -1.63}, "initial-state_part_in_r²SCAN_eV": 2.27, "final-state_part_in_r²SCAN_eV": -4.24}], "in_r²SCAN": {"bader_charge_without_and_with_the_hole_e": [-0.1, -1.03], "species'_gain_of_bader_electrons_with_the_hole": 0.89, "correction_for_the_hole's_images_already_included_eV": -0.01}}, {"line": "C 1s", "atom": "C5", "which_is": "C in CoCp2, bonded to H, 2 C and Co", "atoms_like_it_with_itself": 4, "bond_lengths_ang": {"H": [1.08], "C": [1.4, 1.44], "Co": [2.15]}, "height_over_the_clean_face's_outermost_heavy_atom_ang": 3.1, "binding_energy_eV": {"r²SCAN": 284.16, "RPBE": 284.13, "PBEsol": 284.2}, "shifts": [{"from": "free CH4's C bonded to 4 H", "eV": {"r²SCAN": -1.12, "RPBE": -1.36, "PBEsol": -0.99}, "initial-state_part_in_r²SCAN_eV": 2.93, "final-state_part_in_r²SCAN_eV": -4.05}], "in_r²SCAN": {"bader_charge_without_and_with_the_hole_e": [-0.21, -1.25], "species'_gain_of_bader_electrons_with_the_hole": 0.81, "range_of_the_like_atoms'_initial-state_shifts_from_this_one_eV": [-0.1, 0.02], "correction_for_the_hole's_images_already_included_eV": -0.01}}, {"line": "Ir 4f7/2", "atom": "Ir6", "which_is": "surface Ir bonded to 9 Ir, and to 2 C of the species", "atoms_like_it_with_itself": 1, "bond_lengths_ang": {"Ir": "2.69 to 2.85", "species C": [2.19, 2.19]}, "height_over_the_clean_face's_outermost_heavy_atom_ang": 0.2, "binding_energy_eV": {"r²SCAN": 60.67, "RPBE": 60.67, "PBEsol": 60.66}, "shifts": [{"from": "the substrate's own line", "eV": {"r²SCAN": -0.14, "RPBE": -0.14, "PBEsol": -0.14}, "initial-state_part_in_r²SCAN_eV": -0.32, "final-state_part_in_r²SCAN_eV": 0.18}], "in_r²SCAN": {"bader_charge_without_and_with_the_hole_e": [0.06, -0.1], "correction_for_the_hole's_images_already_included_eV": 0.0}}, {"line": "Ir 4f7/2", "atom": "Ir7", "which_is": "surface Ir bonded to 9 Ir, and to C and Co of the species", "atoms_like_it_with_itself": 1, "bond_lengths_ang": {"Ir": "2.70 to 2.75", "species C": [2.48], "species Co": [2.89]}, "height_over_the_clean_face's_outermost_heavy_atom_ang": 0.1, "binding_energy_eV": {"r²SCAN": 60.45, "RPBE": 60.45, "PBEsol": 60.46}, "shifts": [{"from": "the substrate's own line", "eV": {"r²SCAN": -0.36, "RPBE": -0.36, "PBEsol": -0.34}, "initial-state_part_in_r²SCAN_eV": -0.42, "final-state_part_in_r²SCAN_eV": 0.06}], "in_r²SCAN": {"bader_charge_without_and_with_the_hole_e": [-0.01, -0.16], "correction_for_the_hole's_images_already_included_eV": 0.0}}, {"line": "Ir 4f7/2", "atom": "Ir8", "which_is": "surface Ir bonded to 9 Ir, and to C of the species", "atoms_like_it_with_itself": 2, "bond_lengths_ang": {"Ir": "2.70 to 2.79", "species C": [2.14]}, "height_over_the_clean_face's_outermost_heavy_atom_ang": 0.1, "binding_energy_eV": {"r²SCAN": 60.43, "RPBE": 60.45, "PBEsol": 60.45}, "shifts": [{"from": "the substrate's own line", "eV": {"r²SCAN": -0.38, "RPBE": -0.36, "PBEsol": -0.36}, "initial-state_part_in_r²SCAN_eV": -0.48, "final-state_part_in_r²SCAN_eV": 0.1}], "in_r²SCAN": {"bader_charge_without_and_with_the_hole_e": [0.04, -0.13], "range_of_the_like_atoms'_initial-state_shifts_from_this_one_eV": [0.0, 0.07], "correction_for_the_hole's_images_already_included_eV": 0.0}}, {"line": "Ir 4f7/2", "atom": "Ir9", "which_is": "surface Ir bonded to 9 Ir, and to Co of the species", "atoms_like_it_with_itself": 2, "bond_lengths_ang": {"Ir": "2.69 to 2.75", "species Co": [2.65]}, "height_over_the_clean_face's_outermost_heavy_atom_ang": 0.0, "binding_energy_eV": {"r²SCAN": 60.33, "RPBE": 60.35, "PBEsol": 60.37}, "shifts": [{"from": "the substrate's own line", "eV": {"r²SCAN": -0.48, "RPBE": -0.46, "PBEsol": -0.44}, "initial-state_part_in_r²SCAN_eV": -0.49, "final-state_part_in_r²SCAN_eV": 0.01}], "in_r²SCAN": {"bader_charge_without_and_with_the_hole_e": [-0.14, -0.29], "range_of_the_like_atoms'_initial-state_shifts_from_this_one_eV": [0.0, 0.15], "correction_for_the_hole's_images_already_included_eV": 0.0}}], "agreement_of_the_functionals": {"shifts_whose_sign_they_agree_on": 9, "shifts_whose_sign_they_disagree_on": 0, "their_mean_span": "0.21 eV, or 19% of the shifts' mean size"}, "clean_face's_top_atoms'_binding_energies_in_r²SCAN_eV": ["Ir bonded to 9 Ir, 0.0 Å deep: 60.34", "Ir bonded to 12 Ir, 2.2 Å deep: 60.96"], "structure": {"about": "In Å, with z along the outward normal. The atoms with lines are numbered, and the rest of the species and the slab's nearest atoms follow.", "cell_ang": [[10.844, 0.0, 0.0], [-5.422, 9.391, 0.0], [0.0, 0.0, 22.0]], "atoms": ["Co1 0.00 0.00 0.00", "C2 -0.98 -4.19 -0.04", "C3 0.48 2.12 0.45", "C4 -0.71 -1.82 0.51", "C5 -0.77 1.71 1.04", "Ir6 -2.49 -2.60 -1.91", "Ir7 0.29 2.04 -2.02", "Ir8 -1.06 -4.99 -2.02", "Ir9 1.64 -0.31 -2.05", "C 0.01 -3.04 -0.01", "C -2.31 -3.53 0.06", "C -2.15 -2.12 0.20", "H 0.96 -3.26 0.46", "H -0.79 -5.04 0.62", "H -3.20 -4.07 0.37", "H -2.95 -1.49 0.59", "H -0.60 -1.79 1.60", "C 0.89 0.34 1.87", "C 1.49 1.22 0.97", "C -0.51 0.64 1.91", "H 1.39 -0.45 2.41", "H 2.54 1.25 0.70", "H 0.68 3.13 0.10", "H -1.73 2.17 0.84", "H -1.26 0.12 2.49", "Ir 0.32 -2.67 -2.06", "Ir -1.11 -0.28 -2.10", "Ir 4.33 -0.29 -2.11", "Ir -5.18 -2.64 -2.11", "Ir 1.63 -1.85 -4.27", "Ir -2.42 -7.33 -2.12", "Ir -3.82 -0.27 -2.12", "Ir 0.27 -7.33 -2.11", "Ir 2.97 0.49 -4.28", "Ir 0.26 0.48 -4.26", "Ir 1.60 4.40 -2.13", "Ir 3.00 -2.64 -2.11", "Ir 1.63 2.84 -4.27", "Ir 0.27 -4.19 -4.27", "Ir 1.66 -5.02 -2.12", "Ir -1.08 -6.54 -4.28", "Ir -2.42 -4.21 -4.27", "Ir -1.07 2.83 -4.26", "Ir -2.46 2.06 -2.12", "Ir -1.08 4.42 -2.11", "Ir -3.77 -1.87 -4.26", "Ir -1.08 -1.87 -4.24"]}, "run_times": ["the ground state of a slab in VASP, in PBEsol and then RPBE and then r²SCAN (85 atoms): 6,415 s on 16 vCPUs (Intel Xeon).", "the ground state of a slab in VASP, in r²SCAN and then RPBE and then PBEsol (85 atoms): 3,704 s on 16 vCPUs (AMD EPYC).", "a core hole of a slab in VASP, in PBEsol and then RPBE and then r²SCAN, 9 runs (85 atoms): 5,417 to 8,999 s each on 16 vCPUs (AMD EPYC, Intel Xeon)."]}